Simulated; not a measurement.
{"formula": "YAuZn", "space_group": "Pnma", "property": "optical response and colour of a metal", "method": {"name": "r²SCAN", "program": "dft", "known_error": "In our tests on 21 metals, its reflectance near 633 nm missed the measured one by 4 percentage points in the median, but by 19 to 28 in copper, TiN and AuAl₂, and in an earlier test by 38 in VN."}, "notes": ["The spectrum is that of independent particles, without local fields or spin–orbit coupling. The free electrons' damping isn't calculated, but taken as 0.1 eV. The transitions between bands are smeared by 0.1 eV, and their lifetimes, which would smooth peaks and dips, are left out.", "A reflectance is a flat surface's at normal incidence, and the colour is that of its mirror reflection in daylight. They and ε are means over polarisations. The film is free-standing and has that mean ε, and the sunlight is AM1.5G. The sphere is far smaller than the wavelength, and a value for a range is a mean over photon energy.", "r²SCAN puts the filled d bands of Au too high, so any transitions from them begin too low, in a true metal by some tenths of an eV.", "The lowest plasmon is taken as the first energy at which ε₁ rises through zero with an ε₂ under 2, or under 5 if that zero is sharp. The strongest peak of energy loss can lie far higher."], "values": {"unscreened_plasma_energy_of_free_electrons_eV": 4.05, "least_unscreened_plasma_energy_over_polarisations_eV": 3.34, "polarisation_of_plasmon_and_onset": "along a", "lowest_plasmon_eV": 7.18, "interband_onset_eV": null, "reflectance_percent": {"450 nm": 46, "550 nm": 54, "633 nm": 65, "650 nm": 65}, "permittivity_at_633_nm": {"ε1": -8.7, "ε2": 12}, "interband_ε2": {"0.5 eV": 83, "0.75 eV": 57, "1 eV": 42, "1.25 eV": 26, "1.5 eV": 19, "2 eV": 12, "3 eV": 7.6, "5 eV": 7.5}, "plasmonic_quality_−ε1/ε2_at_633_nm": 0.71, "colour_CIELAB": {"L*": 79, "a*": 5, "b*": 10, "C*": 11}, "sunlight_absorbed_by_an_opaque_piece_percent": 36, "daylight_through_a_10_nm_film_percent": 38, "width_of_hyperbolic_range_eV": 0.0, "absorption_of_a_small_sphere_in_water_um2_per_um3": {"400 to 700 nm": 27, "700 to 1350 nm": 4.7}, "mean_interband_ε2_from_800_to_2500_nm": 43}, "structure": {"cell": {"a": 6.954, "b": 4.52, "c": 7.747}, "sites": [["Y", "4c", 0.0052, 0.25, 0.2112], ["Au", "4c", 0.279, 0.25, 0.9105], ["Zn", "4c", 0.192, 0.25, 0.5797]], "relaxed_in": "r²SCAN", "starting_structure": "a calculated one from the Alexandria database"}, "ground_state": {"method": "r²SCAN", "program": "dft", "energy_above_hull_meV_per_atom": 0, "magnetic_order": "none"}, "notes_on_the_results": {"notes": ["The free electrons' plasma energy is 4.05 eV (4.6 along a, 4.2 along b and 3.3 along c). The plasmon is given for light polarised along a, where the crystal conducts best. That polarisation's ε₁ first rises through zero at 4.21 eV, but with an ε₂ of 5.6 that is too damped to count as a plasmon. The lowest zero that is sharp, or has little loss, is the plasmon at 7.18 eV. By axis, the lowest plasmons are: 7.18 eV (a zero at 4.21 eV is too damped) along a, none under 8 eV (a zero at 2.54 eV is too damped) along b and none under 8 eV (a zero at 4.04 eV is too damped) along c.", "Up to 8 eV, the mean ε₂ of the transitions between bands has a local peak of 8.3 at 5.6 eV. For light polarised along a, the ε₂ of the transitions between bands is already over 1 at 0.3 eV, the lowest energy that is looked at, so no onset is given. A clear window, in which it stays under 1 just above the plasmon, is looked for only where the plasmon lies under 5 eV.", "The absorption of a small sphere of it in water has no strong, clear peak between 0.5 and 5 eV. The sphere's plasmon needs ε₁ near −3.5 and a small ε₂.", "From 2.55 eV to 4.20 eV, ε₁ is negative for one polarisation and positive for another, and that is the widest of several such stretches. But to count as hyperbolic it has to be larger in size than ε₂ in both, and no such range is 0.05 eV wide. Within that stretch it comes nearest at 3.20 eV, where ε is −1.2 + 8.0i along a, 2.0 + 7.8i along b and −2.4 + 6.1i along c."]}, "run_times": {"this_property": ["r²SCAN single point with independent-particle optics (12 atoms, 240 k-points, 60-point k-mesh for the optics, 178 bands, k·p interpolation between the k-points): 3.2 min on 4 vCPUs (Intel Xeon)."]}}